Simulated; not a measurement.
{"formula": "NiPdGaF6", "space_group": "C2/c", "property": "orbital make-up of the electronic states", "method": {"name": "r²SCAN+U (U = 2.4 eV on Ni), with Löwdin's projections of the states", "program": "our DFT code", "known_error": "In our tests on eleven compounds of Cr to Ni, VASP's U, which acts on other orbitals than our DFT code's, gave the d states 1 to 9 points more of the valence edge, in one made the lowest empty state another band's, and moved the d states' centre up by up to 0.4 eV and the anion's p down by up to 0.6 in the five where those were compared, while another choice of orbitals often changes a share by 10 to 60% of itself."}, "notes": ["Our DFT code projects the states on free atoms' orbitals, made orthogonal by Löwdin's method, and our own script averages over energy, so counts and shares are approximate.", "A shell's centre is the mean energy of the middle 80% of its filled states, over all its element's atoms, and its marks are the means around their 10% and 90% points. Its count includes its share of the bonds, so a formally empty shell has one too.", "What a shell has below the lowest energy that is counted, as in the 2s bands of N, O and F, is left out, so its count can be short.", "Energies are from the valence-band top, and states are counted down to −12 eV, or −17 for Ga 4s. A shell may have gaps between its marks, so its centre is a mean and needn't be a level. Weight in a distant band can pull a mark far out, and the centre too.", "The U lowers the filled states of the shell that it acts on and raises the empty ones, so these figures depend on its size.", "The shares of the highest filled and the lowest empty state are means over any states that are degenerate with them. Those within 0.3 eV can differ, since a flatter band nearby can outweigh that state.", "The rest of the states lies in shells that aren't named, such as most elements' outer s, or in no orbital, as between the atoms. Most metals' empty p shells aren't projected on, so their neighbours' counts and shares take in part of that weight.", "The remaining notes are on the crystal's structure and ground state.", "r²SCAN+U can choose the wrong magnetic order, or give one to a crystal that really has none."], "caution": "The crystal's structure or ground state is in some doubt; see the notes after the results.", "values": {"filled_shells": {"Ni 3d": {"electrons_per_atom": 8.1, "centre_eV": -4.7, "lower_mark_eV": -7.8, "upper_mark_eV": -3.5}, "Pd 4d": {"electrons_per_atom": 9.0, "centre_eV": -0.98, "lower_mark_eV": -2.6, "upper_mark_eV": -0.3}, "Ga 4s": {"electrons_per_atom": 0.4, "centre_eV": -9.36, "lower_mark_eV": -9.4, "upper_mark_eV": -7.8}, "Ga 4p": {"electrons_per_atom": 0.5, "centre_eV": -7.51, "lower_mark_eV": -8.2, "upper_mark_eV": -5.4}, "F 2p": {"electrons_per_atom": 5.6, "centre_eV": -6.21, "lower_mark_eV": -8.1, "upper_mark_eV": -4.6}}, "shares_within_0.3_eV_of_the_valence_band_top_percent": {"Pd 4d": 91, "F 2p": 4, "the rest": 4}, "shares_within_0.3_eV_of_the_conduction_band_bottom_percent": {"Pd 4d": 87, "F 2p": 8, "Ga 4s": 1, "the rest": 4}, "shares_of_the_highest_filled_state_percent": {"Pd 4d": 91, "F 2p": 4, "the rest": 4}, "shares_of_the_lowest_empty_state_percent": {"Pd 4d": 87, "F 2p": 7, "Ga 4p": 1, "Ga 4s": 1, "the rest": 5}}, "structure": {"cell": {"a": 5.18, "b": 9.058, "c": 10.263, "beta": 94.54}, "sites": [["Ni", "4e", 0, 0.3722, 0.25], ["Pd", "4a", 0, 0, 0], ["Ga", "4e", 0, 0.7057, 0.25], ["F", "8f", 0.1499, 0.4538, 0.8523], ["F", "8f", 0.1867, 0.1472, 0.8552], ["F", "8f", 0.2151, 0.2221, 0.3497]], "relaxed_in": "r²SCAN+U (U = 2.4 eV on Ni)", "starting_structure": "a calculated one from the Alexandria database"}, "ground_state": {"method": "r²SCAN+U", "program": "our DFT code", "energy_above_hull_meV_per_atom": 139, "magnetic_order": "antiferromagnetic", "kind_of_order_is_decided_in_this_method": false}, "notes_on_the_results": {"notes": ["The remaining notes are on the crystal's structure and ground state.", "The crystal's relaxation began in space group P-31c with 18 atoms in the primitive cell, and didn't keep that symmetry.", "The magnetic order is undecided, since the lowest states are too close to rank with confidence.", "The gap depends on the order: in r²SCAN+U and on the same k-points, another state, with a net moment of 1.0 μB per formula unit, has a gap that is 0.08 eV narrower.", "The crystal has moments on Pd, which has no U, and in our tests on such compounds the gap in r²SCAN+U was typically a third of HSE06's."]}, "run_times": {"this_property": ["Our DFT code, r²SCAN+U single point with density of states (36 atoms, 45 k-points, 396-point k-mesh for the density of states, spin-polarised): 2.7 min on 16 vCPUs (AMD EPYC)."]}}